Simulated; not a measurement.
{"formula": "Ni9CuAl2", "space_group": "P4/mmm", "property": "magnetic ground state among collinear orders", "method": {"name": "r²SCAN", "program": "dft", "known_error": "On metals of V to Ni other than oxides and halides in our tests, it told rightly whether a magnet has a net moment or is an antiferromagnet in 82 of 96, made strong magnets' net moments 14% too large on average, and gave moments to 13 of 22 that have no magnetic order. Its competing phases and elements may have used any of our builds. Put on one zero, their energies agreed within 0.13 meV per atom in nine of ten, but about one magnetic run in fifty ended in another state."}, "notes": ["The moments are spins alone, and a site's is that within a sphere whose radius is about 0.4 of its atom's shortest bond.", "A label such as Ni1 counts that element's sites, in the structure's order.", "Moments that are too large can reverse the polarisation's sign, as they do in iron.", "In our tests r²SCAN made most magnetic metals' net moments too large, a few by over half. A weak moment can be several times too large, and even a large one may not be real."], "caution": "Some of these results are doubtful; see the notes after them.", "values": {"magnetic_order": "ferromagnetic", "kind_of_order_is_decided_in_this_method": true, "net_moment_μB_per_formula_unit": 3.82, "magnetisation_T": 0.34, "site_moments_μB": {"Ni1": 0.59, "Ni2": 0.37, "Ni3": 0.42, "Ni4": 0.52, "Cu": 0.07, "Al": -0.03}, "spin_polarisation_at_fermi_level_percent": -59, "list_of_orders": [{"order": "parallel spins", "energy_meV_per_magnetic_atom": 0}, {"order": "spins opposed in none of the Ni1–Ni4 pairs at 2.48 Å, none of the Ni1–Ni3 pairs at 3.51 Å, none of the Ni1–Ni1 pairs at 3.52 Å and 1/5 of the Ni3–Ni3 pairs at 3.52 Å (0.5 μB on only 7/9 of the Ni)", "energy_meV_per_magnetic_atom": 9.8}, {"order": "spins opposed in all of the Ni1–Ni3 pairs at 3.51 Å, none of the Ni1–Ni1 pairs at 3.52 Å and none of the Ni3–Ni3 pairs at 3.52 Å (0.4 μB on only 5/9 of the Ni)", "energy_meV_per_magnetic_atom": 29}]}, "structure": {"cell": {"a": 3.518, "c": 10.555}, "sites": [["Ni", "1a", 0, 0, 0], ["Ni", "2e", 0, 0.5, 0.5], ["Ni", "2g", 0, 0, 0.3328], ["Ni", "4i", 0, 0.5, 0.165], ["Cu", "1c", 0.5, 0.5, 0], ["Al", "2h", 0.5, 0.5, 0.3318]], "relaxed_in": "r²SCAN", "starting_structure": "a calculated one from the Alexandria database"}, "ground_state": {"method": "r²SCAN", "program": "dft", "energy_above_hull_meV_per_atom": 26}, "notes_on_the_results": {"notes": ["By their coarse meshes of k-points, the list's energies can be several meV off.", "The polarisation is averaged over about 0.1 eV, and is negative since it favours the minority spin.", "This is the lowest state found from 20 collinear starts. The list's distances and energies, per Ni, are from rougher runs with fewer k-points, on the structure relaxed from parallel spins. With the full k-points, and relaxed only where that promised a gain, the best other state lies 9.8 meV per Ni higher. The list leaves out further states, from +39 up."]}}